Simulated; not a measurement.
{"formula": "HfSn2", "space_group": "P6_222", "property": "electron–phonon coupling and superconductivity", "method": {"name": "Harmonic phonons and their coupling to the electrons by linear response in r²SCAN, without spin–orbit coupling, and then the isotropic Eliashberg equations, with an assumed μ* of 0.13, the conventional value (arXiv:cond-mat/9604124), which we take at the phonons' root mean square energy", "program": "dft", "known_error": "In our tests on 39 superconductors it gave 0.3 to 5.5 times the measured transition temperature, and typically 1.3 times, on 20 its λ was typically 1.5 times the value inferred from experiment, and a few metals that hardly superconduct, or don't, got transitions of up to 12 K."}, "notes": ["The mesh of phonons stands for a supercell 11 Å wide. The electrons' smearing of 0.4 eV, with which the phonons were calculated, can hide a weak charge-density wave. For the sums over the Fermi surface, the phonons and their coupling were interpolated onto a much denser mesh.", "A transition temperature of zero means that none was found down to 0.1 K."], "values": {"electron_phonon_coupling_lambda": 0.36, "lambda_by_the_element_that_moves": {"Hf": 0.13, "Sn": 0.22}, "three_lowest_branches_share_of_lambda_percent": 19, "most_strongly_coupled_share_of_the_zone_that_gives_half_of_lambda_percent": 46, "superconducting_temperature_K": 0.0, "superconducting_temperature_at_other_mu_star_K": {"0.10": 0.26, "0.16": 0}, "superconducting_temperature_anisotropic_K": 0.0, "sommerfeld_coefficient_with_phonon_enhancement_mJ_per_K2_per_mol_of_formula_units": 3.7, "states_of_both_spins_at_fermi_level_per_eV_per_atom": 0.38, "plasma_energy_eV": 4.7, "root_mean_square_fermi_speed_1e6_m_per_s": 0.7, "coupling_weighted_logarithmic_mean_phonon_energy_meV": 12, "coupling_weighted_root_mean_square_phonon_energy_meV": 14, "lambda_times_mean_square_phonon_energy_meV2": 66, "phonon_energy_below_which_half_of_lambda_lies_meV": 12, "highest_phonon_energy_meV": 24}, "structure": {"cell": {"a": 5.505, "c": 7.637}, "sites": [["Hf", "3c", 0.5, 0, 0], ["Sn", "6i", 0.1673, 0.3346, 0]], "relaxed_in": "r²SCAN", "starting_structure": "a calculated one from the Materials Project"}, "ground_state": {"method": "r²SCAN", "program": "dft", "energy_above_hull_meV_per_atom": 0, "magnetic_order": "none"}, "notes_on_the_results": {"notes": ["With an eighth of the points on the mesh for the Fermi surface, λ comes out 3% higher. The full mesh's density of states is within 3% of the converged one. The phonons' own mesh wasn't refined."]}, "run_times": {"this_property": ["r²SCAN single point, 2 runs (9 atoms): 7 s (48 k-points) and 26 s (567 k-points) on 4 vCPUs (AMD EPYC).", "r²SCAN relaxation, 2 runs (9 atoms, 4 steps): 22 s (245 k-points) and 71 s (567 k-points) on 4 vCPUs.", "r²SCAN DFPT electron–phonon coupling with its ground state, Boltzmann resistivity and Eliashberg equations (9 atoms, 6×6×6 k-mesh, 2×2×2 q-mesh, 16×16×16 fine k- and q-mesh): 69 min on 60 vCPUs (Intel Xeon).", "Together these used 69 vCPU-hours."]}}